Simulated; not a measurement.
{"formula": "CaCuIn2", "space_group": "Cmcm", "property": "phonon-limited electrical resistivity", "method": {"name": "Harmonic phonons and their coupling to the electrons by linear response in r²SCAN, without spin–orbit coupling, and then the Boltzmann equation, whose result our own script scales to the converged plasma energy", "program": "dft", "known_error": "In our tests it gave 0.35 to 1.6 times the measured resistivities of 37 compounds, and typically 0.85 times."}, "notes": ["The mesh of phonons stands for a supercell 13 Å wide. The electrons' smearing of 0.4 eV, with which the phonons were calculated, can hide a weak charge-density wave. For the sums over the Fermi surface, the phonons and their coupling were interpolated onto a much denser mesh.", "The resistivity that is given without an axis is the inverse of the conductivity's mean over directions, the mean free path is a mean too, and the plasma energy a root mean square.", "In our tests on 20 superconductors, λ in r²SCAN was typically 1.5 times the value inferred from experiment."], "caution": "Some of these results are doubtful; see the notes after them.", "structure": {"cell": {"a": 4.432, "b": 10.74, "c": 7.431}, "sites": [["Ca", "4c", 0, 0.067, 0.25], ["Cu", "4c", 0, 0.7846, 0.25], ["In", "8f", 0, 0.3557, 0.0516]], "relaxed_in": "r²SCAN", "starting_structure": "a measured one from the Crystallography Open Database"}, "values": {"resistivity_300K_microohm_cm": 15, "resistivity_by_axis_300K_microohm_cm": {"a": 13, "b": 16, "c": 16}, "resistivity_rise_300K_percent_per_K": 0.35, "resistivity_77K_microohm_cm": 2.9, "resistivity_of_8nm_wire_along_best_of_three_axes_300K_microohm_cm": 31, "current_weighted_mean_free_path_300K_nm": 14, "drude_lifetime_300K_fs": 16, "electronic_thermal_conductivity_by_wiedemann_franz_300K_W_per_m_K": 50, "plasma_energy_eV": 4.5, "plasma_energy_by_axis_eV": {"a": 5.0, "b": 4.3, "c": 4.2}, "root_mean_square_fermi_speed_1e6_m_per_s": 0.78, "states_of_both_spins_at_fermi_level_per_eV_per_atom": 0.29, "electron_phonon_coupling_lambda": 0.26, "transport_electron_phonon_coupling": 0.26, "phonon_energy_below_which_half_of_the_transport_coupling_lies_meV": 11, "phonon_energy_below_which_half_of_the_resistivity_at_77K_lies_meV": 10}, "ground_state": {"method": "r²SCAN", "program": "dft", "energy_above_hull_meV_per_atom": 39, "magnetic_order": "none"}, "notes_on_the_results": {"notes": ["In μΩ cm, the resistivity is 1207 times the transport coupling, λ_tr, over the square of the plasma energy in eV, times 0.98 for how fully 300 K excites the phonons, and times 0.99 for the rest: the current favours the states that scatter least, and the bands change within kT of the Fermi level. The rise with temperature and the value at 77 K are by Ziman's formula, which at 77 K lay 10 to 80% above the full Boltzmann equation in our tests.", "The wire is a square one along a, the best of three directions at right angles, whose walls scatter every electron diffusely. Wires in other directions may differ: in our two tests on cubic metals, they gave up to 7% more in NiAl, and about twice as much in ReO₃.", "The mean free path isn't scaled to the converged plasma energy, and its convergence with the mesh for the Fermi surface wasn't checked. With an eighth of the points on the mesh for the Fermi surface, the resistivity comes out within 1%, and the wire's differs by under 1%. The full mesh's density of states is within 3% of the converged one. The phonons' own mesh wasn't refined. At q = (0, 0, 0.5), q = (0, 1, 0.5) and q = (0.5, 0.5, 0) in the reciprocal axes of the cell that is given, where a distortion would double the primitive cell, the phonons are merely interpolated, so an instability there could be missed."]}, "run_times": {"this_property": ["r²SCAN single point, 2 runs (8 atoms): 12 s (75 k-points) and 38 s (540 k-points) on 4 vCPUs (Intel Xeon).", "r²SCAN relaxation (8 atoms, 240 k-points, 5 steps): 14 s on 4 vCPUs (AMD EPYC 9R45).", "r²SCAN DFPT electron–phonon coupling with its ground state, Boltzmann resistivity and Eliashberg equations (8 atoms, 324 k-points, 12-point q-mesh, 6,144-point fine k- and q-mesh): 73 min on 60 vCPUs (Intel Xeon).", "Together these used 73 vCPU-hours."]}}